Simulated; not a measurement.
{"formula": "C11H14N4O2", "space_group": "P1", "property": "relaxed structure and formation energy", "method": {"name": "r²SCAN+rVV10", "program": "dft", "known_error": "On molecular and organic crystals with hydrogen in our tests, none with a Hubbard U, it put 14 formation energies 0.1 eV per atom below their measured enthalpies, and made volumes 5% too small, on average. Its competing phases and elements may have used any of our builds. Put on one zero, their energies agreed within 0.13 meV per atom in nine of ten, but about one magnetic run in fifty ended in another state."}, "notes": ["The hull is built from a list of measured and predicted phases of these elements, in the same method. Most of those were relaxed by a learned potential and then loosely by DFT, which in a few left the potential's cell as it was.", "The formation energy leaves out zero-point energy, which matters with so much hydrogen, and in our tests those of compounds rich in N–H bonds lay 0.06 to 0.19 eV per atom below their measured enthalpies.", "The cohesive energy is relative to free atoms, and not to free molecules.", "An organic compound can lie far above the hull and still keep, since its bonds change only over high barriers.", "The groups are judged by their atoms' distances, and leave out bonds to metals.", "A label such as C1 counts that element's sites, in the structure's order.", "The formation energy is relative to graphite, H₂ molecules, O₂ molecules and N₂ molecules.", "Our list of phases has no other structure of this formula, so none was compared.", "In a crystal of molecules, the gap in r²SCAN+rVV10 was typically 35 to 45% narrower than by G₀W₀ in our tests."], "structure": {"cell": {"a": 7.628, "b": 8.381, "c": 9.072, "alpha": 92.11, "beta": 107.35, "gamma": 90.48}, "sites": [["C", "1a", 0, 0, 0], ["C", "1a", -0.0102, 0.3442, 0.3106], ["C", "1a", 0.0221, 0.3963, 0.8741], ["C", "1a", 0.0429, 0.4857, 0.3953], ["C", "1a", 0.0723, 0.9057, 0.1445], ["C", "1a", 0.0859, 0.0514, 0.376], ["C", "1a", 0.087, 0.2265, 0.4076], ["C", "1a", 0.1824, 0.7648, 0.1195], ["C", "1a", 0.3588, 0.9484, 0.8098], ["C", "1a", 0.4453, 0.4115, 0.2779], ["C", "1a", 0.5089, 0.7224, 0.8596], ["C", "1a", 0.5229, 0.8873, 0.8969], ["C", "1a", 0.5166, 0.3981, 0.0597], ["C", "1a", 0.5337, 0.4964, 0.1927], ["C", "1a", 0.5783, 0.4297, 0.923], ["C", "1a", 0.5789, 0.8367, 0.5003], ["C", "1a", 0.6064, 0.9205, 0.3807], ["C", "1a", 0.6496, 0.5994, 0.9195], ["C", "1a", 0.7313, 0.3408, 0.6552], ["C", "1a", 0.7958, 0.9151, 0.4026], ["C", "1a", 0.8159, 0.4103, 0.818], ["C", "1a", 0.8944, 0.9785, 0.2981], ["H", "1a", 0.0041, 0.6075, 0.3693], ["H", "1a", 0.0632, 0.277, 0.8485], ["H", "1a", 0.0737, 0.4218, 0.9984], ["H", "1a", 0.0852, 0.4805, 0.8153], ["H", "1a", 0.1169, 0.0495, 0.9698], ["H", "1a", 0.0947, 0.6834, 0.0312], ["H", "1a", 0.1532, -0.0069, 0.4835], ["H", "1a", 0.1241, 0.8248, 0.656], ["H", "1a", 0.2324, 0.5258, 0.6216], ["H", "1a", 0.2358, 0.7021, 0.2262], ["H", "1a", 0.2967, 0.8035, 0.0795], ["H", "1a", 0.3089, 0.1845, 0.2243], ["H", "1a", 0.3097, 0.0691, 0.7998], ["H", "1a", 0.4198, 0.4385, 0.3867], ["H", "1a", 0.4672, 0.3981, 0.817], ["H", "1a", 0.4568, 0.8088, 0.5318], ["H", "1a", 0.5048, -0.0232, 0.2901], ["H", "1a", 0.5819, 0.3469, 0.6215], ["H", "1a", 0.636, 0.9528, 0.9762], ["H", "1a", 0.5983, 0.6129, 0.2226], ["H", "1a", 0.7355, 0.639, 0.035], ["H", "1a", 0.7685, 0.2156, 0.6497], ["H", "1a", 0.7706, 0.7166, 0.6779], ["H", "1a", 0.782, 0.4048, 0.5729], ["H", "1a", 0.807, 0.0666, 0.2255], ["H", "1a", 0.8954, 0.3298, 0.1955], ["H", "1a", 0.9147, 0.0986, 0.017], ["H", "1a", 0.9202, 0.9219, 0.904], ["O", "1a", 0.1846, 0.0115, 0.2668], ["O", "1a", 0.738, 0.3392, 0.9243], ["O", "1a", 0.7683, 0.5789, 0.8224], ["O", "1a", 0.9306, 0.8502, 0.2031], ["N", "1a", 0.1629, 0.4481, 0.5317], ["N", "1a", 0.1928, 0.2908, 0.5423], ["N", "1a", 0.2573, 0.824, 0.7291], ["N", "1a", 0.3455, 0.6848, 0.7575], ["N", "1a", 0.3848, 0.2735, 0.1972], ["N", "1a", 0.4252, 0.2621, 0.0633], ["N", "1a", 0.745, 0.7879, 0.5846], ["N", "1a", 0.8805, 0.8339, 0.528]], "relaxed_in": "r²SCAN+rVV10", "before_relaxation": {"source": "a measured one from the Crystallography Open Database", "space_group": "P1", "cell": {"a": 7.777, "b": 8.343, "c": 9.338, "alpha": 91.79, "beta": 106.39, "gamma": 90.05}, "sites": [["C", "1a", 0, 0, 0], ["C", "1a", 0.0006, 0.3676, 0.3154], ["C", "1a", 0.0078, 0.4193, 0.8624], ["C", "1a", 0.0551, 0.5054, 0.4008], ["C", "1a", 0.0744, 0.9193, 0.1477], ["C", "1a", 0.0885, 0.0695, 0.3689], ["C", "1a", 0.0925, 0.2446, 0.4052], ["C", "1a", 0.1923, 0.7796, 0.1371], ["C", "1a", 0.3582, 0.9677, 0.8072], ["C", "1a", 0.4596, 0.4214, 0.2734], ["C", "1a", 0.5015, 0.7422, 0.8513], ["C", "1a", 0.5121, 0.9036, 0.8891], ["C", "1a", 0.522, 0.4208, 0.0595], ["C", "1a", 0.5533, 0.5052, 0.1959], ["C", "1a", 0.5784, 0.4528, 0.9218], ["C", "1a", 0.5972, 0.8672, 0.5077], ["C", "1a", 0.6219, 0.9486, 0.3893], ["C", "1a", 0.6435, 0.6205, 0.9129], ["C", "1a", 0.7282, 0.3555, 0.6601], ["C", "1a", 0.8045, 0.9379, 0.4046], ["C", "1a", 0.8067, 0.4278, 0.8134], ["C", "1a", 0.9009, 0.9985, 0.2993], ["H", "1a", 0.0182, 0.6114, 0.3737], ["H", "1a", 0.0446, 0.3076, 0.8559], ["H", "1a", 0.0528, 0.4604, 0.9658], ["H", "1a", 0.057, 0.4844, 0.7974], ["H", "1a", 0.099, 0.0436, 0.9671], ["H", "1a", 0.1199, 0.6932, 0.0752], ["H", "1a", 0.1501, 0.0104, 0.4606], ["H", "1a", 0.1534, 0.8609, 0.6614], ["H", "1a", 0.223, 0.5305, 0.6019], ["H", "1a", 0.2488, 0.7409, 0.2374], ["H", "1a", 0.2853, 0.8135, 0.0919], ["H", "1a", 0.3162, 0.2251, 0.2122], ["H", "1a", 0.3254, 0.0773, 0.8081], ["H", "1a", 0.4508, 0.4471, 0.3709], ["H", "1a", 0.4792, 0.4236, 0.8302], ["H", "1a", 0.4864, 0.8504, 0.5293], ["H", "1a", 0.5338, 0.0007, 0.3138], ["H", "1a", 0.5993, 0.3764, 0.6273], ["H", "1a", 0.6086, 0.9585, 0.9588], ["H", "1a", 0.6238, 0.5996, 0.2278], ["H", "1a", 0.7184, 0.6586, 0.0138], ["H", "1a", 0.748, 0.2395, 0.6619], ["H", "1a", 0.774, 0.7616, 0.6681], ["H", "1a", 0.7861, 0.4032, 0.5908], ["H", "1a", 0.8246, 0.0785, 0.233], ["H", "1a", 0.9194, 0.3576, 0.2181], ["H", "1a", 0.9206, 0.0872, 0.0125], ["H", "1a", 0.9323, 0.9214, 0.9251], ["O", "1a", 0.1764, 0.0377, 0.2542], ["O", "1a", 0.7384, 0.3611, 0.9237], ["O", "1a", 0.7575, 0.5978, 0.814], ["O", "1a", 0.9371, 0.8667, 0.2099], ["N", "1a", 0.1702, 0.4619, 0.5293], ["N", "1a", 0.1968, 0.3029, 0.536], ["N", "1a", 0.2601, 0.8484, 0.7245], ["N", "1a", 0.3451, 0.7063, 0.7494], ["N", "1a", 0.3832, 0.2972, 0.186], ["N", "1a", 0.4193, 0.2934, 0.0535], ["N", "1a", 0.7565, 0.8162, 0.5862], ["N", "1a", 0.8901, 0.8577, 0.5262]]}}, "values": {"formation_energy_eV_per_atom": -0.139, "energy_above_hull_meV_per_atom": 237, "cohesive_energy_eV_per_atom": 4.73, "band_gap_eV": 4.82, "gap_is_direct": false, "least_direct_gap_eV": 4.87, "density_g_per_cm3": 1.41, "volume_Å3_per_atom": 8.92, "magnetic_order": "none", "covalent_groups_of_non_metals_per_formula_unit": {"C11H14N4O2": 1}, "dimensions_of_bonding": 0, "is_polar": true, "nearest_neighbours_Å": {"H–N": 1.02, "C–H": 1.07, "C–N": 1.34, "C–O": 1.42}, "neighbours": {"C1, C3, C8 and C19": "3 H at 1.09 Å and 1 C at 1.50 to 1.52 Å", "C2, C12, C14 and C17": "1 H at 1.07 to 1.08 Å and 2 C at 1.38 to 1.41 Å (C–C–C 104 to 105°)", "C4, C9, C10 and C16": "1 H at 1.08 Å, 1 N at 1.35 Å and 1 C at 1.38 Å (N–C–C 107°)", "C5 and C21": "2 O at 1.42 to 1.46 Å and 2 C at 1.50 to 1.52 Å", "C6, C15, C18 and C22": "1 H at 1.09 to 1.10 Å, 1 O at 1.43 to 1.45 Å and 2 C at 1.48 to 1.53 Å", "C7, C11, C13 and C20": "1 N at 1.34 Å and 2 C at 1.40 to 1.49 Å", "H1, H2, H3, H4, H5, H6, H7, H10, H11, H13, H14, H15, H16, H17, H18, H19, H20, H21, H22, H24, H25, H26, H27 and H28": "1 C at 1.07 to 1.10 Å", "H8 and H9": "1 N at 1.03 Å, facing 1 N at 1.81 to 1.88 Å (N–H···N 171 to 178°)", "H12 and H23": "1 N at 1.02 Å, facing 1 O at 1.78 to 1.84 Å (N–H···O 168 to 175°)", "O1, O2, O3 and O4": "2 C at 1.42 to 1.46 Å (106 to 110° apart)", "N1, N3, N5 and N7": "1 H at 1.02 to 1.03 Å, 1 N at 1.34 to 1.35 Å and 1 C at 1.35 Å (N–N–C 112 to 113°)", "N2, N4, N6 and N8": "1 C at 1.34 Å and 1 N at 1.34 to 1.35 Å (C–N–N 104 to 105°)"}, "lowest_mixture_of_other_formulas": [{"formula": "C", "share_of_atoms": 0.339}, {"formula": "NH3", "space_group": "P2_13", "share_of_atoms": 0.258, "formation_energy_eV_per_atom": -0.365, "structure_is_from": "the Materials Project"}, {"formula": "NH3·H2O", "space_group": "Pbca", "share_of_atoms": 0.226, "formation_energy_eV_per_atom": -0.675}, {"formula": "NH4CH2O2N", "space_group": "Ibam", "share_of_atoms": 0.177, "formation_energy_eV_per_atom": -0.731, "structure_is_from": "the Materials Project"}], "energy_above_that_mixture_meV_per_atom": 237}, "measured": ["Measured at 150 K: a = 7.777 Å, b = 8.343 Å, c = 9.338 Å, α = 91.79°, β = 106.39° and γ = 90.05° (Jozak et al., New Journal of Chemistry, 2011; COD 7052714). The relaxed volume is 4.8% smaller. In the measured cell, the relaxed fractional coordinates put every atom but H within 0.18 Å of its measured place, and every H within 0.43 Å. A measured place of H is often rough, above all where it was found with X-rays, which hardly see H and put it too near the atom that it is bonded to."], "notes_on_the_results": {"notes": ["DFT reaches this structure both by itself and after a learned potential has taken the relaxation's first steps. No distortion of lower symmetry was looked for, except any that an order of spins or orbitals brings, so the crystal may be unstable against one.", "The strongest bonds, judged by their lengths, form separate C₁₁H₁₄O₂N₄ groups, and the shortest contact between those is H–O at 1.78 Å. Between atoms other than H it is O–N at 2.79 Å.", "No moments survive from a start with parallel spins.", "The band gap is indirect, from the zone-boundary point k = (0, 0, 0.5) to the zone-boundary point k = (0.5, −0.5, 0). The least direct gap lies at Γ. Here k is in the reciprocal axes of the conventional cell."]}, "run_times": {"relaxation_and_ground_state": ["The learned potential PET-MAD, first guess at the structure, which DFT may not use (62 atoms): 98 s on 4 vCPUs (AMD EPYC).", "r²SCAN+rVV10 single point, 2 runs (62 atoms, 18 k-points, spin-polarised): 18 to 20 s each on 16 vCPUs (AMD EPYC).", "r²SCAN+rVV10 relaxation, 3 runs (62 atoms): from 29 s (12 k-points, 11 steps) to 42 s (18 k-points, 12 steps) on 16 vCPUs (AMD EPYC), summing to 1.8 min.", "r²SCAN+rVV10 single point with band energies, 3 runs (62 atoms, 3×3×3 k-mesh): from 37 s (bands at 59 k-points) to 74 s (bands at 15 k-points) on 16 vCPUs, summing to 2.7 min.", "Together these used 88 vCPU-minutes."]}}